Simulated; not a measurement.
{"formula": "Ti2VNiIr2Al2", "space_group": "P-4m2", "property": "Bader charges", "method": {"name": "r²SCAN, with Bader's analysis of the density", "program": "our DFT code", "known_error": "In our tests on over 100 crystals, our DFT code's and VASP's mean charges of an element differed by 0.01 e in the median, and by about 0.3 e at most, in perchlorates, where our DFT code's match a calculation with all the electrons."}, "notes": ["A Bader charge is not an oxidation state: in a salt it's usually smaller, and in an alloy it also counts how the atoms share the space.", "Our own script averages the atoms' charges, and gives any maximum of the density on a bond between two like atoms of a non-metal or metalloid to those atoms.", "The values leave out spin–orbit coupling.", "The remaining notes are on the crystal's structure and ground state.", "The ground state's two gaps alone don't show whether spin–orbit coupling has inverted the bands.", "r²SCAN can choose the wrong magnetic order, or give one to a crystal that really has none."], "caution": "The crystal's structure or ground state is in some doubt; see the notes after the results.", "values": {"mean_charges_e": {"Ti": 1.43, "V": 0.58, "Ni": -0.62, "Ir": -3.21, "Al": 1.8}, "mean_basin_volumes_Å3": {"Ti": 9.2, "V": 11.9, "Ni": 14.3, "Ir": 27.4, "Al": 6.3}}, "structure": {"cell": {"a": 4.289, "c": 6.096}, "sites": [["Ti", "2g", 0, 0.5, 0.2535], ["V", "1a", 0, 0, 0], ["Ni", "1c", 0.5, 0.5, 0.5], ["Ir", "1b", 0.5, 0.5, 0], ["Ir", "1d", 0, 0, 0.5], ["Al", "2g", 0, 0.5, 0.7406]], "relaxed_in": "r²SCAN", "starting_structure": "a calculated one from the Open Quantum Materials Database"}, "ground_state": {"method": "r²SCAN", "program": "our DFT code", "energy_above_hull_meV_per_atom": 0, "magnetic_order": "antiferromagnetic"}, "notes_on_the_results": {"notes": ["The remaining notes are on the crystal's structure and ground state.", "In its magnetic order, a distortion shifts atoms by up to 0.01 Å, which is averaged out in the structure that is given.", "Calculated moments can open a gap as narrow as this crystal's in one that is really a metal, as r²SCAN's do in TaSe₂, though a real gap may also be wider."]}, "run_times": {"this_property": ["Our DFT code, r²SCAN single point with Bader charges (16 atoms, 384 k-points, spin-polarised): 87 s on 16 vCPUs (AMD EPYC)."]}}